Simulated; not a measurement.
{"subject": "A step of wet etching: the Si–O bond of Si(OSi(OH)₃)₂F–OSi(OH)₃, attacked in water by HF₂⁻, with 3 further water molecules", "context": "The cluster is a free molecule that stands for one site of SiO₂, with no lattice to hold it. The etchant is met in buffered and dilute HF. Clusters and etchants are crossed systematically, so this needn't be a workable etch, and one step's rate isn't a film's etch rate.", "cluster_smiles": "O[Si](O)(O)O[Si:1](F)(O[Si](O)(O)O)[O:2][Si](O)(O)O", "etchant_smiles": "[F-:3].F", "numbered_atoms": "1 is the centre, 2 leaves it, and 3 or an atom like it attacks. Protons on N, O, S and halogens are free to move, so the names are of the starting forms.", "total_charge": -1, "method": {"search": "A learned potential (OrbMol-v2), with a correction for the solvent that we fitted to DFT, searched at random for the complexes, intermediates and saddles, with protons passing directly or by way of the other molecules. It kept only paths on which the named etchant breaks the named bond, though a water may bind the centre too, and which leave the cluster's other bonds whole. So an attack by another of the molecules, on another bond or on a capping group may be faster. Most of that search ran on a quicker network that we taught to copy the potential, which then refined the lowest. All structures are closed shells, so no path by way of radicals, or of the solid's own electrons and holes, was searched.", "structures_and_vibrations": "B3LYP-D4 in PySCF, in a C-PCM continuum of water with SMD's radii (but at least 2 Å for metals), then converged the lowest candidates, followed each saddle downhill to both its ends by relaxations in short steps, and gave the vibrations, by differences of its forces. Its basis is def2-SVP on H to F, and def2-TZVP on heavier atoms without the main groups' f functions, with diffuse functions on N, chalcogens and halogens. Every structure, vibration and energy here is from DFT or beyond. ", "energies": "Final energies are single points by PySCF, in the def2-TZVPD basis with density fitting, in SMD's continuum of water at 25 °C, with SMD18's radii for Br and I and at least 2 Å for each metal. Elements past Kr have def2's scalar-relativistic core potentials, and there is no other relativity, no spin–orbit coupling and no counterpoise correction. The second continuum is C-PCM, with 1.2 times the van der Waals radii (1.32 Å for H, and at least 2.4 Å for metals) and no surface tensions. The values in a vacuum are on the same structures. There most ions with two or more negative charges don't bind their last electrons, which only the basis holds in. CCSD(T) is a composite estimate of its basis limit in a vacuum, with ωB97M-V's solvation energy added: Hartree–Fock in quadruple zeta, MP2's correlation extrapolated from triple and quadruple zeta (both by PySCF), and Psi4's DLPNO-CCSD(T) less its local MP2 in triple zeta, with its normal cut-offs, but for a tight one on pairs and looser ones on triples. The bases are jun-cc-pV(n+d)Z for H, B to F and Al to Cl, cc-pwCVnZ for the d block, and aug-cc-pwCVnZ less its highest diffuse shell for the heavier p block, with core potentials from Cu on. The d block's outer cores and the heavier p block's d shells are correlated, and other cores are frozen. On 14 small reactions of ours, the local approximation was 0.014 eV (0.6% of their mean size) from canonical CCSD(T) on average, and at most 0.04 eV (3%), and bound every complex a little too weakly.", "charges_and_bond_orders": "Charges, Wiberg's bond orders (both in intrinsic atomic orbitals) and frontier levels are ωB97M-V's in SMD. Atoms are numbered by their lines in that point's own structure, and angles are in degrees.", "free_energies": "A free energy adds to each method's energy the zero-point and thermal terms of a rigid rotor and harmonic oscillator, with Grimme's free-rotor entropy for soft modes, at 1 mol/L. Each state is the lowest arrangement that was found for it, with no symmetry number or entropy of conformers, so values are for one bond. Changes of conformer and of hydrogen bonds, the moves of protons away from an intermediate's centre or within the reactants' and products' complexes, and a metal's uptake of water are all taken to be fast.", "barriers_and_rates": "The barrier is the largest rise in free energy along the path, from the separate reactants, their complex, or any intermediate that is reached before that rise's top. B3LYP-D4, with estimated thermal terms, judges which minima off the path are so reached. But where such a minimum seemed deep enough to raise the barrier, and its way in lay within about 30 kJ/mol of that top, ωB97M-V at 25 °C settles it for all methods. Every method's barrier is along the path that is lowest by ωB97M-V, which needn't be its own lowest. Rates are Eyring's, with no tunnelling or recrossing. The continuum is that of pure water at 25 °C at every temperature, which is a rough stand-in for a hot or concentrated bath, and its own entropy is counted in the energy. Bringing molecules together costs a gas's entropy here, so a barrier from the separate reactants probably grows too fast with temperature, by roughly 15 kJ/mol in 100 K, and these rates give no reliable activation energy."}, "known_errors": "These calculations missed their check against measurements, in every method. On 31 measured rates of molecules in water, ωB97M-V's barriers are 13 kJ/mol (17%) off on average, which is over a hundredfold in rate. It orders 49 of 53 clearly different pairs of molecules' rates rightly, but its differences are about as far off as the measured ones are large. Against 19 etch rates of Si, Ge and their compounds, each taken as one site's barrier, it's 27 kJ/mol (30%) off, and orders only 16 of 21 clear pairs rightly, so it doesn't predict selectivities. Its 22 activation energies are 30 kJ/mol (51%) too low on average. No molecule tested an oxidation, fluoride's attack on Si, or any bond of Si or Ge but Si–O, and nothing tested HfO₂, ZrO₂, a low-k film or any III–V compound but AlN. For Si–O bonds, ωB97M-V's barriers are 13 kJ/mol (19%) too high on average for four methylsiloxanes with H₃O⁺ and OH⁻, but 30 (30%) too low against six etch rates of silica. In our own tests, three new searches in place of the one, with an earlier and less thorough way of following them up, moved 102 barriers by 4 kJ/mol (6%) on average, 13 of them by over 10, and by at most 26. Converging and vibrating the structures again in a triple-zeta basis on every atom moved 21 smaller cases' barriers by 1.2 kJ/mol (1.4%) on average, and by at most 4. The forces leave out the grid's response. Adding it, on a finer grid, moved 34 structures' free energies by 0.3 kJ/mol on average (0.4% of a typical barrier), and by at most 3.", "separate_reactants": {"about": "The zero of every level is the cluster alone at 1 mol/L, and the etchant together with its waters at 1 mol/L, each in the continuum. The etchant's waters are arranged as in a further search, for forms with fewer hydrogen bonds, whose softer vibrations lower the free energy. ", "cluster": {"centre": "Si6", "centre's_charge": 2.04, "centre's_neighbours": [{"atoms": "Si6–O13", "group": "O(Si), which leaves", "length_ang": 1.612, "bond_order": 0.74, "charge": -1.02, "hydrogen_bonds_accepted": 0}, {"atoms": "Si6–O5", "group": "O(Si)", "length_ang": 1.611, "bond_order": 0.74, "charge": -1.02, "hydrogen_bonds_accepted": 0, "angle_from_the_leaving_atom": 111}, {"atoms": "Si6–F7", "group": "F", "length_ang": 1.593, "bond_order": 0.65, "charge": -0.57, "hydrogen_bonds_accepted": 0, "angle_from_the_leaving_atom": 108}, {"atoms": "Si6–O8", "group": "O(Si)", "length_ang": 1.611, "bond_order": 0.74, "charge": -1.02, "hydrogen_bonds_accepted": 0, "angle_from_the_leaving_atom": 111}], "highest_filled_eV": -11.605, "lowest_empty_eV": 0.393}, "etchant_with_its_waters": {"molecules": "HF₂⁻ + 3 H₂O", "highest_filled_eV": -11.33, "imaginary_modes_counted_as_real_per_cm": ["52i"]}}, "mechanism": "associative: the centre takes a new group, and the bond breaks afterwards", "lowest_path_found": [{"point": "the reactants' complex", "molecules": "Si₄H₉O₁₂F + HF₂⁻ + 3 H₂O", "free_energy_at_25_C_kJ_per_mol": {"ωB97M-V": -3.1, "PBE0-D3(BJ)": -13.7, "r²SCAN-D4": -19.1, "LC-ωPBE-D3(BJ)": 0.8, "ωB97M-V in C-PCM": -8.9}, "energy_without_thermal_terms_by_ωB97M-V_kJ_per_mol": -88.8, "centre": "Si6", "centre's_charge": 2.03, "centre's_neighbours": [{"atoms": "Si6–O13", "group": "O(Si), which leaves", "length_ang": 1.606, "bond_order": 0.75, "charge": -1.02, "hydrogen_bonds_accepted": 0}, {"atoms": "Si6–O5", "group": "O(Si)", "length_ang": 1.605, "bond_order": 0.75, "charge": -1.02, "hydrogen_bonds_accepted": 0, "angle_from_the_leaving_atom": 111}, {"atoms": "Si6–F7", "group": "F", "length_ang": 1.605, "bond_order": 0.63, "charge": -0.58, "hydrogen_bonds_accepted": 0, "angle_from_the_leaving_atom": 107}, {"atoms": "Si6–O8", "group": "O(Si)", "length_ang": 1.609, "bond_order": 0.75, "charge": -1.02, "hydrogen_bonds_accepted": 0, "angle_from_the_leaving_atom": 112}]}, {"point": "saddle 1", "what": "Between the two ends of its descents, Si6–F19 forms and H32 moves from F19 to O20.", "unstable_mode_per_cm": "229i", "that_mode_mostly_changes": ["Si6–F19", "F19–H32", "O20–H32"], "free_energy_at_25_C_kJ_per_mol": {"ωB97M-V": 48.9, "PBE0-D3(BJ)": 43.1, "r²SCAN-D4": 29.7, "LC-ωPBE-D3(BJ)": 52.9, "ωB97M-V in C-PCM": 49.1}, "energy_without_thermal_terms_by_ωB97M-V_kJ_per_mol": -44.1, "centre": "Si6", "centre's_charge": 1.98, "centre's_neighbours": [{"atoms": "Si6–O13", "group": "O(Si), which leaves", "length_ang": 1.671, "bond_order": 0.64, "charge": -1.03, "hydrogen_bonds_accepted": 0}, {"atoms": "Si6–O5", "group": "O(Si)", "length_ang": 1.625, "bond_order": 0.72, "charge": -1.02, "hydrogen_bonds_accepted": 0, "angle_from_the_leaving_atom": 101}, {"atoms": "Si6–F7", "group": "F", "length_ang": 1.608, "bond_order": 0.63, "charge": -0.58, "hydrogen_bonds_accepted": 0, "angle_from_the_leaving_atom": 97}, {"atoms": "Si6–O8", "group": "O(Si)", "length_ang": 1.62, "bond_order": 0.71, "charge": -1.01, "hydrogen_bonds_accepted": 0, "angle_from_the_leaving_atom": 101}, {"atoms": "Si6–F19", "group": "F", "length_ang": 2.203, "bond_order": 0.22, "charge": -0.62, "hydrogen_bonds_accepted": 1, "angle_from_the_leaving_atom": 174}], "other_changing_bonds": [{"atoms": "F19–H32", "length_ang": 1.24, "bond_order": 0.32}, {"atoms": "O20–H32", "length_ang": 1.123, "bond_order": 0.51}]}, {"point": "intermediate 1", "what": "an adduct", "molecules": "Si₄H₉O₁₂F₂⁻ + F⁻ + H₃O⁺ + 2 H₂O", "free_energy_at_25_C_kJ_per_mol": {"ωB97M-V": 24.8, "PBE0-D3(BJ)": 23.7, "r²SCAN-D4": 8.8, "LC-ωPBE-D3(BJ)": 29.9, "ωB97M-V in C-PCM": 27.6}, "energy_without_thermal_terms_by_ωB97M-V_kJ_per_mol": -69.9, "centre": "Si6", "centre's_charge": 1.97, "centre's_neighbours": [{"atoms": "Si6–O13", "group": "O(Si), which leaves", "length_ang": 1.761, "bond_order": 0.53, "charge": -1.02, "hydrogen_bonds_accepted": 1}, {"atoms": "Si6–O5", "group": "O(Si)", "length_ang": 1.655, "bond_order": 0.68, "charge": -1.02, "hydrogen_bonds_accepted": 0, "angle_from_the_leaving_atom": 93}, {"atoms": "Si6–F7", "group": "F", "length_ang": 1.638, "bond_order": 0.6, "charge": -0.6, "hydrogen_bonds_accepted": 0, "angle_from_the_leaving_atom": 89}, {"atoms": "Si6–O8", "group": "O(Si)", "length_ang": 1.657, "bond_order": 0.66, "charge": -1.02, "hydrogen_bonds_accepted": 0, "angle_from_the_leaving_atom": 93}, {"atoms": "Si6–F19", "group": "F", "length_ang": 1.754, "bond_order": 0.46, "charge": -0.61, "hydrogen_bonds_accepted": 1, "angle_from_the_leaving_atom": 175}], "imaginary_modes_counted_as_real_per_cm": ["24i"]}, {"point": "saddle 2", "what": "Between the two ends of its descents, H36 moves from O21 to O13.", "unstable_mode_per_cm": "412i", "that_mode_mostly_changes": ["O21–H36", "O13–H36"], "free_energy_at_25_C_kJ_per_mol": {"ωB97M-V": 35.9, "PBE0-D3(BJ)": 32.2, "r²SCAN-D4": 17.7, "LC-ωPBE-D3(BJ)": 38.4, "ωB97M-V in C-PCM": 34.6}, "energy_without_thermal_terms_by_ωB97M-V_kJ_per_mol": -50.2, "centre": "Si6", "centre's_charge": 1.98, "centre's_neighbours": [{"atoms": "Si6–O13", "group": "OH(Si), which leaves", "length_ang": 1.883, "bond_order": 0.41, "charge": -0.91, "hydrogen_bonds_accepted": 0}, {"atoms": "Si6–O5", "group": "O(Si)", "length_ang": 1.639, "bond_order": 0.69, "charge": -1.02, "hydrogen_bonds_accepted": 0, "angle_from_the_leaving_atom": 88}, {"atoms": "Si6–F7", "group": "F", "length_ang": 1.628, "bond_order": 0.61, "charge": -0.59, "hydrogen_bonds_accepted": 0, "angle_from_the_leaving_atom": 86}, {"atoms": "Si6–O8", "group": "O(Si)", "length_ang": 1.651, "bond_order": 0.67, "charge": -1.02, "hydrogen_bonds_accepted": 0, "angle_from_the_leaving_atom": 88}, {"atoms": "Si6–F18", "group": "F", "length_ang": 1.688, "bond_order": 0.53, "charge": -0.63, "hydrogen_bonds_accepted": 0, "angle_from_the_leaving_atom": 176}], "other_changing_bonds": [{"atoms": "O13–H36", "length_ang": 1.157, "bond_order": 0.46}, {"atoms": "O21–H36", "length_ang": 1.265, "bond_order": 0.37}]}, {"point": "intermediate 2", "what": "an adduct", "molecules": "Si₄H₁₀O₁₂F₂ + F⁻ + 3 H₂O", "free_energy_at_25_C_kJ_per_mol": {"ωB97M-V": 29.3, "PBE0-D3(BJ)": 29.9, "r²SCAN-D4": 15.0, "LC-ωPBE-D3(BJ)": 35.7, "ωB97M-V in C-PCM": 28.3}, "energy_without_thermal_terms_by_ωB97M-V_kJ_per_mol": -65.5, "centre": "Si6", "centre's_charge": 2.0, "centre's_neighbours": [{"atoms": "Si6–O13", "group": "OH(Si), which leaves", "length_ang": 1.968, "bond_order": 0.34, "charge": -0.86, "hydrogen_bonds_accepted": 0}, {"atoms": "Si6–O5", "group": "O(Si)", "length_ang": 1.631, "bond_order": 0.7, "charge": -1.02, "hydrogen_bonds_accepted": 0, "angle_from_the_leaving_atom": 88}, {"atoms": "Si6–F7", "group": "F", "length_ang": 1.62, "bond_order": 0.62, "charge": -0.58, "hydrogen_bonds_accepted": 0, "angle_from_the_leaving_atom": 85}, {"atoms": "Si6–O8", "group": "O(Si)", "length_ang": 1.639, "bond_order": 0.69, "charge": -1.02, "hydrogen_bonds_accepted": 0, "angle_from_the_leaving_atom": 85}, {"atoms": "Si6–F18", "group": "F", "length_ang": 1.67, "bond_order": 0.55, "charge": -0.62, "hydrogen_bonds_accepted": 0, "angle_from_the_leaving_atom": 176}]}, {"point": "saddle 3", "what": "Between the two ends of its descents, Si6–O13 breaks.", "unstable_mode_per_cm": "119i", "that_mode_mostly_changes": ["Si6–O13"], "free_energy_at_25_C_kJ_per_mol": {"ωB97M-V": 40.4, "PBE0-D3(BJ)": 41.9, "r²SCAN-D4": 27.8, "LC-ωPBE-D3(BJ)": 50.8, "ωB97M-V in C-PCM": 36.0}, "energy_without_thermal_terms_by_ωB97M-V_kJ_per_mol": -57.8, "centre": "Si6", "centre's_charge": 2.02, "centre's_neighbours": [{"atoms": "Si6–O13", "group": "OH(Si), which leaves", "length_ang": 2.232, "bond_order": 0.22, "charge": -0.87, "hydrogen_bonds_accepted": 0}, {"atoms": "Si6–O5", "group": "O(Si)", "length_ang": 1.614, "bond_order": 0.73, "charge": -1.02, "hydrogen_bonds_accepted": 0, "angle_from_the_leaving_atom": 84}, {"atoms": "Si6–F7", "group": "F", "length_ang": 1.649, "bond_order": 0.57, "charge": -0.6, "hydrogen_bonds_accepted": 0, "angle_from_the_leaving_atom": 174}, {"atoms": "Si6–O8", "group": "O(Si)", "length_ang": 1.619, "bond_order": 0.72, "charge": -1.01, "hydrogen_bonds_accepted": 0, "angle_from_the_leaving_atom": 83}, {"atoms": "Si6–F18", "group": "F", "length_ang": 1.602, "bond_order": 0.65, "charge": -0.57, "hydrogen_bonds_accepted": 0, "angle_from_the_leaving_atom": 79}]}, {"point": "the products' complex", "molecules": "Si₃H₆O₈F₂ + SiH₄O₄ + F⁻ + 3 H₂O", "free_energy_at_25_C_kJ_per_mol": {"ωB97M-V": 14.3, "PBE0-D3(BJ)": 7.5, "r²SCAN-D4": -3.5, "LC-ωPBE-D3(BJ)": 21.6, "ωB97M-V in C-PCM": 7.7}, "energy_without_thermal_terms_by_ωB97M-V_kJ_per_mol": -79.2, "centre": "Si6", "centre's_charge": 2.08, "centre's_neighbours": [{"atoms": "Si6–O13", "group": "OH(Si), which leaves", "length_ang": 4.007, "bond_order": 0, "charge": -0.91, "hydrogen_bonds_accepted": 1}, {"atoms": "Si6–O5", "group": "O(Si)", "length_ang": 1.595, "bond_order": 0.77, "charge": -1.02, "hydrogen_bonds_accepted": 0}, {"atoms": "Si6–F7", "group": "F", "length_ang": 1.599, "bond_order": 0.64, "charge": -0.57, "hydrogen_bonds_accepted": 0}, {"atoms": "Si6–O8", "group": "O(Si)", "length_ang": 1.59, "bond_order": 0.78, "charge": -1.02, "hydrogen_bonds_accepted": 0}, {"atoms": "Si6–F19", "group": "F", "length_ang": 1.596, "bond_order": 0.65, "charge": -0.57, "hydrogen_bonds_accepted": 0}]}], "barrier": {"at_25_C_kJ_per_mol": {"ωB97M-V": 52.1, "PBE0-D3(BJ)": 56.8, "r²SCAN-D4": 48.8, "LC-ωPBE-D3(BJ)": 52.9, "ωB97M-V in C-PCM": 58.0}, "range_over_the_methods_kJ_per_mol": 9.2, "that_range_as_percent_of_ωB97M-V's_barrier": 18, "by_ωB97M-V_it_runs": "from the reactants' complex to saddle 1", "its_parts_by_ωB97M-V_kJ_per_mol": {"energy_in_a_vacuum": 81.2, "the_continuum": -36.4, "zero_point_energy": 0.7, "thermal_enthalpy": -4.8, "minus_T_times_entropy": 11.4}, "the_same_rise_by_the_structures'_B3LYP-D4_kJ_per_mol": 54.7}, "rates": [{"celsius": 25, "barrier_by_ωB97M-V_kJ_per_mol": 52.1, "log10_of_the_rate_per_second_with_1_mol_per_L_of_etchant": {"ωB97M-V": 3.7, "PBE0-D3(BJ)": 2.8, "r²SCAN-D4": 4.3, "LC-ωPBE-D3(BJ)": 3.5, "ωB97M-V in C-PCM": 2.6}, "log10_of_the_dilute_rate_constant_from_the_separate_reactants_by_ωB97M-V_L_per_mol_s": 4.2}, {"celsius": 80, "barrier_by_ωB97M-V_kJ_per_mol": 64.2, "log10_of_the_rate_per_second_with_1_mol_per_L_of_etchant": {"ωB97M-V": 3.4, "PBE0-D3(BJ)": 4.2, "r²SCAN-D4": 5.4, "LC-ωPBE-D3(BJ)": 2.8, "ωB97M-V in C-PCM": 3.4}}], "net_reaction": {"about": "That bond's reaction with the neutral reagent, between separate molecules in the continuum with no explicit water, each at 1 mol/L but for water, which is pure. Against eight measured equilibria, ωB97M-V's net reactions are 28 kJ/mol (109%) too favourable for the four in which HF replaces a borate's OH, and 6 (47%) off on average for the rest. Against the NBS tables (Wagman et al., J. Phys. Chem. Ref. Data 11, Suppl. 2, 1982), ωB97M-V in SMD hydrates a lone HF 14 kJ/mol (43%) too weakly, and a water 4 kJ/mol (16%) too strongly, which by itself makes the side with HF too high.", "smiles": "F + O[Si](O)(O)O[Si](F)(O[Si](O)(O)O)O[Si](O)(O)O >> O[Si](O)(O)O + O[Si](O)(O)O[Si](F)(F)O[Si](O)(O)O", "free_energy_at_25_C_kJ_per_mol": {"ωB97M-V": -15.2, "PBE0-D3(BJ)": -9.4, "r²SCAN-D4": -15.6, "LC-ωPBE-D3(BJ)": -10.3, "CCSD(T)": -14.7, "ωB97M-V in C-PCM": -9.6}, "energy_without_thermal_terms_by_ωB97M-V_kJ_per_mol": 5.0}, "starts_in_the_search": 10506, "series": ["SiF–OSi(OH)₃, with F or OSi(OH)₃ on the centre, in which what changes is the number of OSi(OH)₃ groups on the centre", "Si(OSi(OH)₃)₂F–OSi(OH)₃ with each etchant"], "structures_ang": {"the separate cluster": ["O 1.447 1.631 1.562", "Si 2.224 1.327 0.147", "O 2.985 -0.105 0.112", "O 3.304 2.518 -0.088", "O 1.029 1.376 -0.967", "Si -0.309 0.701 -1.556", "F -0.598 1.353 -2.981", "O -1.577 1.007 -0.609", "Si -2.195 1.024 0.904", "O -2.295 -0.567 1.300", "O -3.701 1.633 0.920", "O -1.255 1.888 1.903", "O -0.114 -0.884 -1.768", "Si -0.033 -2.355 -1.057", "O -1.381 -2.660 -0.209", "O 0.190 -3.532 -2.154", "O 1.323 -2.264 -0.135", "H 1.941 1.616 2.397", "H 2.442 -0.926 0.035", "H 3.981 2.428 -0.775", "H -2.549 -0.827 2.199", "H -3.829 2.592 0.853", "H -0.273 1.814 1.831", "H -1.755 -1.947 0.363", "H -0.559 -3.847 -2.684", "H 1.557 -2.996 0.456"], "the reactants' complex": ["O -0.449 3.068 2.093", "Si -0.913 3.103 0.540", "O -2.378 2.445 0.295", "O -0.901 4.699 0.178", "O 0.158 2.321 -0.429", "Si 1.339 1.252 -0.622", "F 2.710 2.070 -0.786", "O 1.494 0.309 0.671", "Si 1.437 -1.191 1.348", "O 1.119 -1.033 2.928", "O 2.865 -1.945 1.217", "O 0.318 -2.067 0.525", "O 1.143 0.410 -1.976", "Si 0.544 -0.807 -2.892", "O 1.278 -0.857 -4.345", "O 0.841 -2.219 -2.116", "O -1.017 -0.537 -3.222", "F -2.900 -0.489 2.658", "F -2.181 -1.514 0.708", "O -2.610 0.217 -1.197", "O 3.501 -2.668 -1.304", "O -0.743 0.814 3.549", "H -0.561 2.237 2.625", "H -2.463 1.639 -0.281", "H -1.151 4.966 -0.719", "H 0.458 -0.347 3.211", "H 3.787 -3.589 -1.404", "H -0.654 -1.849 0.619", "H 2.206 -1.132 -4.398", "H 0.581 -2.267 -1.158", "H -1.622 -0.242 -2.488", "H -2.580 -0.959 1.782", "H -3.534 0.135 -1.480", "H -2.484 -0.480 -0.498", "H 3.153 -2.249 0.314", "H 2.620 -2.625 -1.736", "H -0.825 1.011 4.495", "H -1.586 0.371 3.292"], "saddle 1": ["O 2.302 0.211 2.496", "Si 1.580 0.887 1.212", "O 2.369 2.267 0.894", "O -0.006 1.170 1.582", "O 1.626 -0.098 -0.092", "Si 0.783 -1.234 -0.892", "F 1.645 -2.377 -1.625", "O -0.615 -0.829 -1.604", "Si -2.006 -0.041 -1.878", "O -1.727 1.547 -2.158", "O -2.684 -0.555 -3.272", "O -3.032 -0.266 -0.634", "O 0.241 -2.181 0.374", "Si -0.960 -2.359 1.443", "O -2.118 -3.414 0.971", "O -1.715 -0.909 1.660", "O -0.358 -2.982 2.819", "F 1.324 3.568 -1.051", "F 1.641 -0.155 -2.610", "O 0.826 2.038 -2.929", "O -1.023 3.043 -0.081", "O 2.314 -2.468 2.975", "H 2.303 -0.767 2.637", "H 2.024 2.818 0.131", "H -0.468 1.867 1.044", "H -1.597 2.140 -1.366", "H -2.852 -1.502 -3.387", "H -2.648 -0.456 0.257", "H -2.715 -3.156 0.252", "H -1.126 -0.111 1.733", "H 0.611 -2.853 2.965", "H 1.249 1.011 -2.763", "H -0.153 1.921 -2.820", "H 1.097 2.671 -2.159", "H -0.164 3.402 -0.442", "H -1.529 3.799 0.254", "H 2.790 -2.687 3.792", "H 2.773 -2.958 2.273"], "intermediate 1": ["O 2.168 0.217 2.629", "Si 1.522 0.930 1.321", "O 2.319 2.329 1.067", "O -0.072 1.226 1.644", "O 1.639 0.002 -0.012", "Si 0.867 -1.238 -0.790", "F 1.703 -2.581 -1.215", "O -0.712 -1.060 -1.260", "Si -1.964 -0.158 -1.746", "O -1.534 1.390 -2.078", "O -2.561 -0.688 -3.172", "O -3.115 -0.206 -0.588", "O 0.413 -2.038 0.712", "Si -0.976 -2.289 1.496", "O -1.999 -3.347 0.778", "O -1.775 -0.862 1.708", "O -0.684 -3.035 2.927", "F 1.423 3.502 -1.122", "F 1.415 -0.563 -2.314", "O 0.940 1.946 -2.838", "O -1.009 3.090 -0.098", "O 2.596 -2.425 2.321", "H 2.404 -0.746 2.569", "H 2.062 2.830 0.252", "H -0.506 1.924 1.090", "H -1.481 2.036 -1.320", "H -2.778 -1.628 -3.262", "H -2.786 -0.421 0.318", "H -2.272 -3.178 -0.135", "H -1.197 -0.055 1.759", "H -0.077 -2.614 3.552", "H 1.325 1.050 -2.636", "H -0.043 1.791 -2.721", "H 1.217 2.673 -2.026", "H -0.160 3.452 -0.454", "H -1.555 3.849 0.157", "H 3.391 -2.637 1.810", "H 1.851 -2.466 1.677"], "saddle 2": ["O 2.896 -2.577 -1.486", "Si 2.191 -1.187 -0.981", "O 2.500 -1.010 0.622", "O 2.842 -0.005 -1.877", "O 0.579 -1.206 -1.212", "Si -0.811 -1.770 -0.551", "F -1.909 -2.469 -1.529", "O -1.199 -1.432 1.018", "Si -0.574 -1.429 2.531", "O -0.630 0.110 3.066", "O -1.503 -2.293 3.565", "O 0.924 -2.067 2.564", "O -1.623 -0.139 -1.026", "Si -2.433 0.930 -0.057", "O -3.644 0.201 0.753", "O -1.427 1.677 0.983", "O -3.077 2.084 -1.018", "F -0.165 -3.284 -0.179", "F 1.256 1.916 -2.435", "O 0.770 2.712 -0.042", "O -0.801 0.704 -3.140", "O 2.511 1.426 1.615", "H 2.680 -3.397 -1.017", "H 2.539 -0.076 0.993", "H 2.249 0.767 -2.123", "H -0.903 0.779 2.393", "H -1.455 -3.260 3.534", "H 1.566 -1.750 1.879", "H -3.441 -0.628 1.214", "H -0.597 2.094 0.599", "H -3.687 1.825 -1.725", "H 0.040 1.237 -2.897", "H 0.782 3.681 -0.034", "H 0.949 2.437 -0.991", "H -1.428 1.330 -3.536", "H -1.264 0.262 -2.049", "H 3.380 1.850 1.548", "H 1.916 1.956 1.026"], "intermediate 2": ["O 3.413 -2.387 -0.545", "Si 2.269 -1.223 -0.600", "O 2.324 -0.340 0.788", "O 2.636 -0.330 -1.902", "O 0.796 -1.908 -0.712", "Si -0.644 -2.142 0.018", "F -1.842 -2.707 -0.914", "O -1.006 -1.511 1.487", "Si -0.416 -1.311 3.001", "O -0.943 0.141 3.523", "O -1.027 -2.380 4.073", "O 1.206 -1.476 2.982", "O -1.186 -0.382 -0.678", "Si -2.077 0.819 0.071", "O -3.404 0.197 0.778", "O -1.148 1.556 1.194", "O -2.620 1.823 -1.074", "F -0.284 -3.668 0.593", "F 1.230 1.839 -2.244", "O -0.857 3.474 -2.188", "O -0.554 0.114 -3.081", "O 1.305 2.097 0.340", "H 3.224 -3.201 -0.055", "H 1.997 0.599 0.729", "H 2.139 0.518 -2.066", "H -1.050 0.804 2.800", "H -0.691 -3.289 4.067", "H 1.696 -1.041 2.241", "H -3.285 -0.525 1.414", "H -0.222 1.819 0.925", "H -1.986 2.465 -1.507", "H -0.096 -0.635 -3.493", "H -0.042 2.919 -2.275", "H -1.101 3.717 -3.094", "H 0.155 0.782 -2.880", "H -0.962 -0.236 -1.678", "H 1.761 2.904 0.622", "H 1.292 2.107 -0.659"], "saddle 3": ["O 1.328 -1.443 -2.317", "Si 0.194 -2.067 -1.352", "O -0.536 -3.316 -2.110", "O 0.753 -2.752 0.030", "O -0.875 -0.887 -0.956", "Si -1.893 -0.373 0.186", "F -2.742 -1.760 0.459", "O -1.330 -0.119 1.683", "Si -0.273 -0.630 2.819", "O 1.161 -0.936 2.082", "O -0.187 0.664 3.819", "O -0.760 -1.956 3.603", "O -0.954 1.609 -0.225", "Si 0.337 2.334 0.523", "O 1.574 1.262 0.617", "O 0.733 3.674 -0.313", "O -0.067 2.825 2.016", "F -3.161 0.479 -0.296", "F 2.501 0.684 -1.650", "O -1.182 -3.914 1.789", "O -1.142 2.076 -2.808", "O 1.498 2.776 -2.776", "H 1.796 -0.583 -2.062", "H -0.793 -3.214 -3.038", "H 1.058 -2.155 0.752", "H 1.486 -0.163 1.543", "H 0.448 0.674 4.553", "H -0.919 -2.761 3.035", "H 1.988 0.989 -0.270", "H 1.050 3.531 -1.240", "H -0.128 2.176 2.749", "H 2.075 3.214 -3.418", "H -1.985 -3.556 1.374", "H -0.479 -3.709 1.136", "H -1.069 1.798 -1.209", "H -0.206 2.328 -2.998", "H 1.981 1.963 -2.452", "H -1.281 1.239 -3.277"], "the products' complex": ["O -0.603 2.672 -0.803", "Si 0.272 3.080 0.512", "O 0.659 4.642 0.298", "O -0.509 2.863 1.918", "O 1.648 2.169 0.536", "Si 2.330 0.769 0.192", "F 2.897 0.126 1.541", "O 1.349 -0.264 -0.517", "Si 0.946 -1.235 -1.791", "O -0.677 -1.395 -1.759", "O 1.705 -2.665 -1.648", "O 1.444 -0.528 -3.161", "O -1.159 0.265 2.098", "Si -2.417 -0.052 1.100", "O -2.084 0.458 -0.434", "O -2.842 -1.615 1.124", "O -3.608 0.902 1.686", "F -1.716 -3.258 -0.454", "F 3.627 1.024 -0.702", "O 0.585 -3.635 0.643", "O 0.897 2.100 -3.137", "O 0.619 -1.639 2.553", "H -1.209 1.886 -0.717", "H 1.258 5.081 0.921", "H -0.709 1.919 2.154", "H -1.097 -2.202 -1.299", "H 1.447 -3.176 -0.839", "H 1.275 0.454 -3.224", "H -1.591 -0.184 -1.013", "H -2.414 -2.288 0.508", "H -4.425 0.987 1.172", "H -0.349 -3.620 0.288", "H 0.626 -2.356 1.872", "H 0.734 -4.529 0.985", "H 1.697 2.640 -3.042", "H 0.348 2.323 -2.353", "H -0.469 -0.448 2.254", "H 1.516 -1.269 2.538"]}, "run_times": ["search by a learned potential (OrbMol-v2) plus a model of solvation (38 atoms): 1,050 s on 32 vCPUs (AMD EPYC).", "convergence of saddles, with the descents to their ends, by B3LYP-D4 in C-PCM water, in PySCF, 5 runs (38 atoms): 1,221 to 4,133 s each on 32 vCPUs (AMD EPYC, Intel Xeon).", "relaxation of the lowest candidates by B3LYP-D4 in C-PCM water, in PySCF, 4 runs (38 atoms): 1,070 to 1,968 s each on 32 vCPUs (AMD EPYC, Intel Xeon).", "vibrations by B3LYP-D4 in C-PCM water, in PySCF, 17 runs (26 to 38 atoms): 688 to 2,713 s each on 32 vCPUs (AMD EPYC, Intel Xeon).", "def2-TZVPD single points in PySCF, in four functionals in SMD water, and in ωB97M-V also in C-PCM and a vacuum, 10 runs (38 atoms): 1,125 to 1,376 s each on 16 vCPUs (AMD EPYC, Intel Xeon).", "search by a learned potential (OrbMol-v2) plus a model of solvation, 3 runs (12 to 26 atoms): 249 to 701 s each on 16 vCPUs (AMD EPYC).", "relaxation of the lowest candidates by B3LYP-D4 in C-PCM water, in PySCF (26 atoms): 1,121 s on 16 vCPUs (AMD EPYC).", "relaxation of the lowest candidates by B3LYP-D4 in C-PCM water, in PySCF, 3 runs (2 to 12 atoms): 12 to 105 s each on 4 vCPUs (AMD EPYC).", "vibrations by B3LYP-D4 in C-PCM water, in PySCF, 3 runs (2 to 12 atoms): 7 to 189 s each on 4 vCPUs (AMD EPYC).", "search by a learned potential (OrbMol-v2) plus a model of solvation, 2 runs (2 to 9 atoms): 11 to 208 s each on 4 vCPUs (AMD EPYC).", "relaxation of the lowest candidates by B3LYP-D4 in C-PCM water, in PySCF (19 atoms): 353 s on 8 vCPUs (Intel Xeon).", "vibrations by B3LYP-D4 in C-PCM water, in PySCF (19 atoms): 598 s on 16 vCPUs (Intel Xeon).", "def2-TZVPD single points in PySCF, in four functionals in SMD water, and in ωB97M-V also in C-PCM and a vacuum (26 atoms): 890 s on 8 vCPUs (Intel Xeon).", "def2-TZVPD single points in PySCF, in four functionals in SMD water, and in ωB97M-V also in C-PCM and a vacuum, 4 runs (2 to 19 atoms): 11 to 899 s each on 4 vCPUs (AMD EPYC, Intel Xeon)."]}